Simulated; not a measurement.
{"formula": "Ca2NBr", "space_group": "R-3m", "property": "surface energy and band edges", "of": {"face": "(0 0 0 1)", "termination": "half a plane of Br, with Ca at 2.22 Å beneath it as cut"}, "method": {"name": "r²SCAN on a slab, with HSE06 for the band edges that are marked so", "program": "dft", "known_error": "In our tests on ten faces, ionisation energies were on average 0.4 eV off in HSE06 and 0.8 in r²SCAN, and up to 1.1 and 1.7 too low (MgO), and seven faces' affinities 0.3 and 0.4 eV off on average, and up to 0.9 and 1.2; the surface energy is untested."}, "notes": ["The band edges are the crystal's own, and leave out the face's states in the gap.", "The cut leaves half of one plane on each side, and a face that ends in a whole plane can have very different values.", "The cut breaks 25.3 Ca–Br (3.08 Å) bonds per nm², for the two new faces together.", "The slab is bare and stoichiometric. A learned potential (PET-OMat) chose its cut and starting positions, from which r²SCAN relaxed it, with its middle held. A reconstruction may have been missed.", "The remaining notes are on the crystal's structure and ground state.", "The gap in r²SCAN is typically 20 to 30% too narrow, by our tests."], "values": {"surface_energy_J_per_m2": 0.54, "ionisation_energy_eV": 5.75, "electron_affinity_eV": 2.95, "ionisation_energy_hse06_eV": 6.23, "electron_affinity_hse06_eV": 2.68, "gap_at_face_eV": 2.44, "empty_surface_states_below_conduction_bottom_eV": 0.36, "tensile_surface_stress_averaged_over_directions_N_per_m": 0.3, "outer_atoms_move_out_from_slab_middle_A": {"Br": -0.16}}, "structure": {"cell": {"a": 3.701, "c": 20.581}, "sites": [["Ca", "6c", 0, 0, 0.2744], ["N", "3a", 0, 0, 0], ["Br", "3b", 0, 0, 0.5]], "relaxed_in": "r²SCAN", "starting_structure": "a calculated one from the Materials Project", "slab": {"atoms": 24, "thickness_A": 20.6, "surface_cell": {"a": 3.7, "b": 6.41, "gamma": 90.0}}}, "ground_state": {"method": "r²SCAN", "program": "dft", "energy_above_hull_meV_per_atom": 0, "magnetic_order": "none"}, "run_times": {"this_property": ["The learned potential PET-OMat, first guess at the structure, which DFT may not use (4 atoms): 7 s on 4 vCPUs (AMD EPYC).", "The learned potential PET-OMat, screening and relaxations of candidate slabs, 3 runs (at most 128 atoms): from 23 s (1 face) to 2.0 min (13 faces) on 16 vCPUs (AMD EPYC), summing to 3.1 min.", "r²SCAN relaxation in a fixed cell, 6 runs (cell with vacuum): from 10 s (16 atoms, 15 k-points, 5 steps) to 36 s (56 atoms, 9 k-points, 4 steps) on 16 vCPUs (AMD EPYC), summing to 1.9 min.", "r²SCAN single point, 9 runs: from 6 s (4 atoms, 162 k-points) to 43 s (24 atoms, 24 k-points, cell with vacuum) on 4 vCPUs, summing to 3.4 min.", "r²SCAN single point, 3 runs (cell with vacuum): from 17 s (32 atoms, 18 k-points) to 20 s (56 atoms, 9 k-points) on 16 vCPUs (AMD EPYC), summing to 54 s.", "r²SCAN single point with band energies, 3 runs (cell with vacuum): from 25 s (24 atoms, 24 k-points, bands at 26 k-points) to 51 s (56 atoms, 9 k-points, bands at 20 k-points) on 16 vCPUs (AMD EPYC), summing to 1.7 min.", "r²SCAN single point with band energies, 2 runs (4 atoms, bands at 1 k-point): 5 s (108 k-points) and 5 s (100 k-points) on 4 vCPUs (AMD EPYC).", "HSE06 single point with band energies (4 atoms, 108 k-points, bands at 1 k-point): 6 s on 16 vCPUs (AMD EPYC).", "HSE06 single point, 3 runs (cell with vacuum): from 17 s (16 atoms, 8 k-points) to 60 s (40 atoms, 4 k-points) on 16 vCPUs (AMD EPYC), summing to 1.7 min.", "Together these used 2.8 vCPU-hours.", "These runs were for 3 cuts of its faces together."]}}